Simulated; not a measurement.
{"formula": "MgFeCrO4", "space_group": "Imma", "property": "surface energy and band edges", "of": {"face": "(0 0 1)", "terminations": ["half a plane of Mg, with 2 O at 0.93 Å beneath it as cut", "half a plane of Mg, with Cr2O4 at 1.06 Å beneath it as cut"]}, "method": {"name": "r²SCAN+U (U = 2.5 eV on Fe and 1 eV on Cr) on a slab, with HSE06 for the band edges that are marked so", "program": "dft", "known_error": "Magnets with a gap are untested, and on ten faces of other crystals ionisation energies were on average 0.8 eV too low in r²SCAN and 0.4 eV off in HSE06, and up to 1.7 and 1.1 too low. No slab in those tests had a U."}, "notes": ["The slab was started in the crystal's magnetic order, and no other was tried at the face.", "The band edges are the crystal's own, and leave out the face's states in the gap, which either side may hold.", "The moments are sizes, for each element's outermost atoms, however deep those lie. Each is within a sphere whose radius is about 0.4 of its atom's shortest bond, so a change in that bond at the face changes the value by that alone.", "The cut leaves half of one plane on each side, and a face that ends in a whole plane can have very different values.", "The slab's two sides differ, so its energy and stress are their means, and any pair of numbers is in the order of the terminations.", "With a U, the d or f electrons at a face may have several states, and no other was sought.", "The slab is bare and stoichiometric. A learned potential (PET-OMat) chose its cut and starting positions, from which r²SCAN+U relaxed it, with its middle held. A reconstruction may have been missed.", "The remaining notes are on the crystal's structure and ground state.", "In our tests on oxides, the gap in r²SCAN with a U missed measured ones by 0.5 eV on average, and was about as often too wide as too narrow.", "r²SCAN+U can choose the wrong magnetic order, or give one to a crystal that really has none."], "caution": "Some of these results are doubtful; see the notes after them.", "values": {"mean_surface_energy_J_per_m2": 1.38, "ionisation_energy_eV": [5.01, 4.99], "electron_affinity_eV": [3.37, 3.35], "ionisation_energy_hse06_eV": [5.82, 5.85], "electron_affinity_hse06_eV": [3.08, 3.12], "filled_surface_states_above_valence_top_eV": 0.2, "mean_tensile_surface_stress_averaged_over_directions_N_per_m": 1.6, "outer_atoms_move_out_from_slab_middle_A": [{"Mg": -1.16}, {"Mg": -0.85}], "moment_within_spheres_of_topmost_atoms_μB": [{"Fe": 3.87, "Cr": 2.41}, {"Fe": 3.93, "Cr": 2.37}], "their_moment_within_spheres_in_the_crystal_μB": [{"Fe": 4.01, "Cr": 2.45}, {"Fe": 4.01, "Cr": 2.45}]}, "structure": {"cell": {"a": 5.944, "b": 5.956, "c": 8.386}, "sites": [["Mg", "4e", 0, 0.25, 0.6267], ["Fe", "4c", 0.25, 0.25, 0.25], ["Cr", "4a", 0, 0, 0], ["O", "8h", 0, 0.0192, 0.2378], ["O", "8i", 0.2257, 0.25, 0.0076]], "relaxed_in": "r²SCAN+U (U = 2.5 eV on Fe and 1 eV on Cr)", "starting_structure": "a calculated one from the Materials Project", "slab": {"atoms": 140, "thickness_A": 21.0, "surface_cell": {"a": 5.96, "b": 11.89, "gamma": 90.0}}}, "ground_state": {"method": "r²SCAN+U", "program": "dft", "energy_above_hull_meV_per_atom": 21, "magnetic_order": "ferrimagnetic"}, "notes_on_the_results": {"notes": ["Relaxing forms new Mg–O bonds of 2.02 Å in place of severed ones.", "It moves Mg atoms by up to 1.9 Å, so the values are of a face that has rearranged, and may no longer end as it was cut.", "The cut breaks 5.6 Cr–O (2.00 Å), 5.6 Fe–O (2.04 Å) and 5.6 Mg–O (1.96 to 1.98 Å) bonds per nm², for the two new faces together."]}, "run_times": {"this_property": ["The learned potential PET-OMat, first guess at the structure, which DFT may not use (14 atoms): 8 s on 4 vCPUs (AMD EPYC).", "The learned potential PET-OMat, screening and relaxations of candidate slabs, 3 runs (at most 96 atoms): from 3.1 min (1 face) to 9.8 min (12 faces) on 16 vCPUs (AMD EPYC), summing to 16 min.", "r²SCAN+U single point, 17 runs (spin-polarised): from 88 s (84 atoms, 4 k-points, cell with vacuum) to 38 min (140 atoms, 50 k-points, cell with vacuum) on 16 vCPUs (Intel Xeon), summing to 2.2 h.", "r²SCAN+U single point, 3 runs (14 atoms, spin-polarised): from 20 s (80 k-points) to 12 min (1,600 k-points) on 4 vCPUs (Intel Xeon), summing to 13 min.", "r²SCAN+U single point (140 atoms, 50 k-points, spin-polarised, cell with vacuum): 80 min on 32 vCPUs (Intel Xeon).", "r²SCAN+U single point, 3 runs (28 atoms, spin-polarised): from 16 s (54 k-points) to 95 s (105 k-points) on 4 vCPUs, summing to 2.5 min.", "r²SCAN+U single point, 5 runs (spin-polarised): from 17 s (28 atoms, 48 k-points) to 2.3 min (84 atoms, 8 k-points, cell with vacuum) on 16 vCPUs (AMD EPYC), summing to 7.2 min.", "r²SCAN+U single point (14 atoms, 1,400 k-points, spin-polarised): 5 s on one H100 GPU.", "r²SCAN+U relaxation in a fixed cell, 3 runs (84 atoms, spin-polarised, cell with vacuum): from 75 s (4 k-points, 5 steps) to 1.9 min (6 k-points, 5 steps) on 16 vCPUs (AMD EPYC), summing to 4.5 min.", "r²SCAN+U relaxation in a fixed cell (84 atoms, 6 k-points, spin-polarised, cell with vacuum, 5 steps): 7 s on one H100 GPU.", "r²SCAN+U relaxation in a fixed cell, 4 runs (140 atoms, spin-polarised, cell with vacuum): from 3.3 min (4 k-points, 4 steps) to 12 min (12 k-points, 6 steps) on 16 vCPUs (Intel Xeon), summing to 26 min.", "r²SCAN+U single point with band energies, 4 runs (140 atoms, spin-polarised, cell with vacuum): from 8.8 min (9 k-points, bands at 16 k-points) to 18 min (8 k-points, bands at 22 k-points) on 16 vCPUs (Intel Xeon), summing to 52 min.", "r²SCAN+U single point with band energies (14 atoms, 48 k-points, bands at 1 k-point, spin-polarised): 13 s on 4 vCPUs (Intel Xeon).", "HSE06 single point with band energies (14 atoms, 48 k-points, bands at 1 k-point, spin-polarised): 46 s on 16 vCPUs (Intel Xeon).", "HSE06 single point, 4 runs (84 atoms, spin-polarised, cell with vacuum): from 6.7 min (4 k-points) to 18 min (6 k-points) on 16 vCPUs (Intel Xeon), summing to 54 min.", "Together these used 122 vCPU-hours and 12 s of an H100.", "These runs were for 6 cuts of its faces together."]}}